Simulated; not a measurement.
{"formula": "CoIn2", "space_group": "P4/mmm", "property": "magnetic ground state among collinear orders", "method": {"name": "r²SCAN", "program": "dft", "known_error": "On metals of V to Ni other than oxides and halides in our tests, it told rightly whether a magnet has a net moment or is an antiferromagnet in 82 of 96, made strong magnets' net moments 14% too large on average, and gave moments to 13 of 22 that have no magnetic order. Its competing phases and elements may have used any of our builds. Put on one zero, their energies agreed within 0.13 meV per atom in nine of ten, but about one magnetic run in fifty ended in another state."}, "notes": ["The moments are spins alone, and a site's is that within a sphere whose radius is about 0.4 of its atom's shortest bond.", "Moments that are too large can reverse the polarisation's sign, as they do in iron.", "r²SCAN puts the magnetic metals Cr, Fe and Co too low in energy beside many of their compounds, so one that has been made can seem unstable, most of all where that element is among its competing phases.", "In our tests r²SCAN made most magnetic metals' net moments too large, a few by over half. A weak moment can be several times too large, and even a large one may not be real."], "caution": "Some of these results are doubtful; see the notes after them.", "structure": {"cell": {"a": 4.469, "c": 2.933}, "sites": [["Co", "1a", 0, 0, 0], ["In", "2e", 0, 0.5, 0.5]], "relaxed_in": "r²SCAN", "starting_structure": "a calculated one from the Alexandria database"}, "values": {"magnetic_order": "ferrimagnetic", "kind_of_order_is_decided_in_this_method": false, "net_moment_μB_per_formula_unit": 0.13, "magnetisation_T": 0.025, "site_moments_μB": {"Co": [1.29, -1.06]}, "spin_polarisation_at_fermi_level_percent": -13, "list_of_orders": [{"order": "spins opposed in half of the Co–Co pairs at 2.91 Å and all at 4.45 Å (0.9 μB on Co)", "energy_meV_per_magnetic_atom": -19.3}, {"order": "the ground state's order (spins opposed in all of the Co–Co pairs at 2.91 Å and all at 4.45 Å)", "energy_meV_per_magnetic_atom": -19.2}, {"order": "spins opposed in none of the Co–Co pairs at 2.91 Å and all at 4.45 Å (0.6 μB on Co)", "energy_meV_per_magnetic_atom": -11.9}, {"order": "parallel spins (0.5 μB on Co)", "energy_meV_per_magnetic_atom": 0}]}, "ground_state": {"method": "r²SCAN", "program": "dft", "energy_above_hull_meV_per_atom": 53}, "notes_on_the_results": {"notes": ["Another order lies about as low in the rougher runs, and the net moment is small, so the kind of order isn't decided.", "By their coarse meshes of k-points, the list's energies can be several meV off.", "The polarisation is averaged over about 0.1 eV, and is negative since it favours the minority spin.", "The crystal's relaxation moved far from the starting structure.", "The crystal's relaxation began in space group I4/mcm with 6 atoms in the primitive cell, and ended within 0.03 Å of the higher symmetry of space group P4/mmm.", "Spins are opposed in all of the Co–Co pairs at 2.93 Å.", "This is the lowest state found from 11 collinear starts. The list's distances and energies, per Co, are from rougher runs with fewer k-points, on the structure relaxed from parallel spins. With the two compared states relaxed and with the full k-points, this state lies 24 meV per Co below parallel spins. The order that is lowest in the list ends 4.0 meV per Co above this one. The list leaves out further states, from +5.8 up."]}}